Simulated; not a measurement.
{"formula": "CaLa2Ni3Pt6", "space_group": "R-3m", "property": "plasma frequency and Fermi velocity", "method": {"name": "r²SCAN", "program": "The DFT code and BoltzTraP2 26.3.1", "known_error": "In our tests on 28 metals, its plasma frequencies missed the measured ones by 13% in the median and were mostly too high, most of all in the magnets Fe and FeSn, at 1.7 and 2.6 times the measured."}, "notes": ["BoltzTraP2 interpolated the bands from 826 irreducible k-points. The sums over the Fermi surface are at 300 K, without spin–orbit coupling. The plasma frequency is Drude's, unscreened. All electrons are taken to have one mean free path λ, which isn't calculated. Correlations that make electrons heavier are left out.", "These are the figures of the magnetic order that is given, and can change much with that order.", "The remaining notes are on the crystal's structure and ground state.", "r²SCAN can give a metal moments that are too large, or that the real one lacks, and can choose the wrong order."], "structure": {"cell": {"a": 5.44, "c": 25.032}, "sites": [["Ca", "3a", 0, 0, 0], ["La", "6c", 0, 0, 0.1389], ["Ni", "3b", 0, 0, 0.5], ["Ni", "6c", 0, 0, 0.3326], ["Pt", "18h", 0.1668, 0.8332, 0.2527]], "relaxed_in": "r²SCAN", "starting_structure": "a calculated one from the Open Quantum Materials Database"}, "values": {"plasma_frequency_eV": 2.95, "rms_fermi_velocity_1e5_m_per_s": 3.5, "resistivity_times_mean_free_path_1e-16_ohm_m2": 21.1, "lowest_plasma_frequency_eV": 2.44, "highest_plasma_frequency_eV": 3.18, "resistivity_times_mean_free_path_along_best_axis_1e-16_ohm_m2": 19.3, "resistivity_times_mean_free_path_along_worst_axis_1e-16_ohm_m2": 25.8, "spin_polarisation_of_current_percent": -8}, "ground_state": {"method": "r²SCAN", "program": "dft", "energy_above_hull_meV_per_atom": 76, "magnetic_order": "ferromagnetic"}, "notes_on_the_results": {"notes": ["The plasma frequency is 3.18 eV in the ab plane and 2.44 along c, with a root mean square of 2.95.", "The resistivity times λ is 19.3 × 10⁻¹⁶ Ω m² in the ab plane and 25.8 along c, with a harmonic mean of 21.1.", "The mean plasma frequency is 2.01 eV for the majority spin and 2.17 eV for the minority spin, which add in squares. In these sums the two spins have 0.17 and 0.31 states per eV and atom, with root-mean-square velocities of 3.99 and 3.20 × 10⁵ m/s. With one relaxation time, the current's spin polarisation is 8%, in favour of the minority spin."]}, "run_times": {"this_property": ["r²SCAN single point with band energies, 8 runs (12 atoms, 512 k-points, spin-polarised): from 45 s (bands at 48 k-points) to 2.7 min (bands at 413 k-points) on 16 vCPUs (Intel Xeon), summing to 13 min.", "BoltzTraP2, band interpolation and Boltzmann transport, 4 runs (12 atoms): from 5 s (19 bands, 48 irreducible k-points) to 9 s (20 bands, 826 irreducible k-points) on 4 vCPUs (AMD EPYC), summing to 24 s.", "Together these used 3.6 vCPU-hours."]}}